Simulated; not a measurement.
{"formula": "Sr3NiScO6", "space_group": "C2/c", "property": "surface energy and band edges", "of": {"face": "(0 0 1)", "termination": "half a plane of Ni, with O at 0.26 Å beneath it as cut"}, "method": {"name": "r²SCAN+U (U = 2.4 eV on Ni) on a slab, with HSE06 for the band edges that are marked so", "program": "dft", "known_error": "Magnets with a gap are untested, and on ten faces of other crystals ionisation energies were on average 0.8 eV too low in r²SCAN and 0.4 eV off in HSE06, and up to 1.7 and 1.1 too low. No slab in those tests had a U."}, "notes": ["The slab was started in the crystal's magnetic order, and no other was tried at the face.", "The band edges are the crystal's own, and leave out the face's states in the gap.", "The moments are sizes, for each element's outermost atoms, however deep those lie. Each is within a sphere whose radius is about 0.4 of its atom's shortest bond, so a change in that bond at the face changes the value by that alone.", "The cut leaves half of one plane on each side, and a face that ends in a whole plane can have very different values.", "The cut breaks 18.6 Sr–O (2.45 to 2.66 Å), 7.0 Ni–O (1.91 to 2.13 Å) and 4.6 Sc–O (2.19 Å) bonds per nm², for the two new faces together.", "The slab is bare and stoichiometric. A learned potential (PET-OMat) chose its cut and starting positions, from which r²SCAN+U relaxed it, with its middle held. A reconstruction may have been missed.", "The remaining notes are on the crystal's structure and ground state.", "In our tests on oxides, the gap in r²SCAN with a U missed measured ones by 0.5 eV on average, and was about as often too wide as too narrow.", "r²SCAN+U can choose the wrong magnetic order, or give one to a crystal that really has none.", "With a U, an order of the d orbitals can distort a crystal far more than it really does."], "caution": "Some of these results are doubtful; see the notes after them.", "structure": {"cell": {"a": 8.934, "b": 9.643, "c": 6.787, "beta": 93.99}, "sites": [["Sr", "4e", 0, 0.119, 0.25], ["Sr", "8f", 0.1866, 0.4333, 0.3796], ["Ni", "4c", 0.25, 0.25, 0], ["Sc", "4e", 0, 0.7458, 0.25], ["O", "8f", 0.0664, 0.3448, 0.0384], ["O", "8f", 0.1221, 0.0944, 0.9077], ["O", "8f", 0.2169, 0.3211, 0.7038]], "relaxed_in": "r²SCAN+U (U = 2.4 eV on Ni)", "starting_structure": "a calculated one from the Materials Project", "slab": {"atoms": 132, "thickness_A": 20.3, "surface_cell": {"a": 8.93, "b": 9.64, "gamma": 90.0}}}, "values": {"surface_energy_J_per_m2": 1.42, "ionisation_energy_eV": 4.82, "electron_affinity_eV": 4.03, "ionisation_energy_hse06_eV": 5.47, "electron_affinity_hse06_eV": 3.23, "gap_at_face_eV": 0.68, "empty_surface_states_below_conduction_bottom_eV": 0.12, "tensile_surface_stress_averaged_over_directions_N_per_m": -0.1, "outer_atoms_move_out_from_slab_middle_A": {"Ni": -0.19}, "moment_within_spheres_of_topmost_atoms_μB": {"Ni": 1.51}, "their_moment_within_spheres_in_the_crystal_μB": {"Ni": 0.97}}, "ground_state": {"method": "r²SCAN+U", "program": "dft", "energy_above_hull_meV_per_atom": 0, "magnetic_order": "ferromagnetic"}, "notes_on_the_results": {"notes": ["In HSE06 the crystal and the slab may have their open shells in different states, so its band edges are less sure.", "In the slab's middle, the orbitals that have a U started from the crystal's own filling. Near its faces they went on from a thinner slab's, which had started from that too. The free atoms were slightly shaken. Some or all of the outer Ni ions ended in another filling than the crystal's. The outer ions' other fillings weren't searched, and one may lie lower.", "Another cut of this face, which the learned potential puts about as low or lower, wasn't calculated to the end or failed a check.", "The remaining notes are on the crystal's structure and ground state.", "The crystal's relaxation began in space group R-3c with 22 atoms in the primitive cell, and didn't keep that symmetry."]}, "run_times": {"this_property": ["The learned potential PET-OMat, first guess at the structure, which DFT may not use (44 atoms): 8 s on 4 vCPUs (AMD EPYC).", "The learned potential PET-OMat, screening and relaxations of candidate slabs, 5 runs: from 7 s (at most 96 atoms) to 7.0 min (at most 200 atoms, 10 faces) on 16 vCPUs, summing to 15 min.", "r²SCAN+U relaxation in a fixed cell, 8 runs (spin-polarised): from 3.5 min (44 atoms, 63 k-points, 6 steps) to 14 min (132 atoms, 6 k-points, cell with vacuum, 6 steps) on 16 vCPUs, summing to 58 min.", "r²SCAN+U relaxation in a fixed cell (220 atoms, 6 k-points, spin-polarised, cell with vacuum, 6 steps): 11 min on 32 vCPUs (AMD EPYC).", "r²SCAN+U single point, 14 runs (spin-polarised): from 36 s (44 atoms, 60 k-points) to 17 min (220 atoms, 9 k-points, cell with vacuum) on 16 vCPUs (AMD EPYC), summing to 81 min.", "r²SCAN+U single point (132 atoms, 42 k-points, spin-polarised, cell with vacuum): 20 min on 32 vCPUs (AMD EPYC).", "r²SCAN+U single point with band energies, 4 runs (spin-polarised): from 15 s (22 atoms, 75 k-points, bands at 1 k-point) to 56 min (220 atoms, 9 k-points, bands at 14 k-points, cell with vacuum) on 16 vCPUs, summing to 87 min.", "r²SCAN+U single point with band energies (22 atoms, 30 k-points, bands at 1 k-point, spin-polarised): 23 s on 4 vCPUs (AMD EPYC).", "HSE06 single point with band energies (22 atoms, 30 k-points, bands at 2 k-points, spin-polarised): 46 s on 16 vCPUs (AMD EPYC).", "HSE06 single point, unfinished (88 atoms, 6 k-points, spin-polarised, cell with vacuum): 20 h on 32 vCPUs (AMD EPYC).", "HSE06 single point, 2 runs (4 k-points, spin-polarised, cell with vacuum): 3.4 h (88 atoms) and 4.5 h (132 atoms) on 32 vCPUs.", "Together these used 973 vCPU-hours.", "These runs were for 4 cuts of its faces together."]}}